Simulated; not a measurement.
{"material": "amorphous Ta₀.₆Ti₀.₄O₂.₃ on monolayer MoTe₂", "family": "amorphous insulators on monolayer channels", "design": {"channel": "MoTe2", "host": "Ta", "guest": "Ti", "share": 0.4, "nitrogen": 0}, "what": "one periodic stack of amorphous Ta₀.₆Ti₀.₄O₂.₃ and monolayer MoTe₂, with two interfaces", "formula": "Mo12Ta24Ti16H8O96Te24", "method": "A stack is periodic, with one perfect trigonal prismatic sheet of 12 formula units between the two faces of a film of the insulator. The film was melted and quenched alone by the learned potential PET-MAD, with every mass set to 25 u, and four hydrogens on each face, which extra anions balance (two H₂O in an oxide). Restraints kept it within 21 Å, the anions apart, and each hydrogen on an anion near its face. That potential, with D3's dispersion, laid the sheet on the film and set the stack's height. Then r²SCAN+rVV10 relaxed its atoms for up to about eight steps at Γ, and r²SCAN at one other k-point lined up the sheet and the film's middle by the potentials at their atoms. The insulator's edges are medians over 6 cells of the glass alone, which PET-MAD quenched and r²SCAN relaxed. They are from PBE0 with 1/ε∞ of exact exchange, in one snapshot of PET-MAD's zero-point and 300 K vibrations. The sheet is cut from the 2H crystal, as r²SCAN+rVV10 relaxes that. Its edges are the free sheet's in HSE06, each moved as spin–orbit coupling moves r²SCAN's. The code is our DFT code, but for the crystal, the spin–orbit shifts and the glass's ε∞, which are VASP's.", "check_against_measurements": {"summary": "This method failed its check, against 20 barriers for holes by photoemission on MoS₂ and WS₂ of one or more layers. A change of insulator was 1.31 eV off (root mean square), where 0.5 was allowed and predicting no change gives 1.28. The values were 1.0 eV off, and the worst, one each of TiO₂ and ZnO, 2.5 eV. Three changes of channel on silica were 0.95 eV off, against 0.57. Six conduction edges by internal photoemission were from 0.4 eV too low to 1.4 eV too high. These figures are from before hydrogen was tethered to the anions in the melt. The channel's gap, which the barrier for electrons subtracts, is unchecked, as are the density, the permittivity and the bonds.", "properties": {}}, "caveats": ["The barriers rest on the dipoles of the film's faces, which the potential and the assumed amount of hydrogen set, and the standard errors leave that out. The potential feels no long-range field, and nothing keeps a film unpolarised. So a stack's barriers are for the film's middle, between faces whose own can differ by 2 eV. An insulator that is grown on a sheet may meet it quite differently, and its screening of the sheet's gap isn't included.", "A stack has a gap if r²SCAN gives it over 0.3 eV at its one k-point. The others are averaged in, and the mean is unsound if they are the majority.", "By our own rule, a cell is partly crystallised if its cations' strongest Bragg peak is over half a perfect crystal's. Glassy ones have 0.15 to 0.4 of it, and some lie between.", "The hybrid's gaps of these glasses can miss those of real films by about 2 eV either way. Silica's is 9.9 eV against a measured 8.9 (Afanas'ev and Stesmans, 2000).", "The quick quench leaves defects in some films, such as molecules of water, or silicon with under four anions."], "this_stack": {"electron_barrier_ev": -0.024, "hole_barrier_ev": 3.954, "r2scan_gap_at_one_k_point_ev": 0.493}, "mean_of_all_stacks": {"electron_barrier_ev": 0.236, "hole_barrier_ev": 3.693, "percent_with_a_gap": 93.75}, "partly_crystallised": false, "strongest_bragg_peak_of_the_cations": 0.242, "closest_pair_across_without_hydrogen": {"atoms": "Te–O", "angstrom": 3.05}, "hydrogens_on_no_anion": 0, "oxygens_with_two_or_more_hydrogens": 2, "quench_ps": 14.1, "structure_from_learned_potential": {"lattice_angstrom": [[12.271, 0.0, 0.0], [-6.135, 10.627, 0.0], [0.0, 0.0, 26.941]], "sites_fractional": [["Mo", 0.1658, 0.6679, 0.0641], ["Te", 0.832, 0.335, 0.9972], ["Te", 0.8352, 0.3364, 0.1306], ["Mo", 0.3336, 0.0024, 0.0638], ["Te", 0.9993, 0.6679, 0.997], ["Te", 0.9994, 0.669, 0.1302], ["Mo", 0.1683, 0.1686, 0.0617], ["Te", 0.8323, 0.8352, 0.9965], ["Te", 0.8329, 0.8358, 0.1298], ["Mo", 0.3328, 0.5021, 0.0633], ["Te", 0.9993, 0.1682, 0.9961], ["Te", 0.0029, 0.1681, 0.1282], ["Mo", 0.4996, 0.8359, 0.0644], ["Te", 0.1662, 0.5024, 0.9967], ["Te", 0.1658, 0.5003, 0.1305], ["Mo", 0.4997, 0.3351, 0.0633], ["Te", 0.1669, 0.0, 0.996], ["Te", 0.1664, 0.0032, 0.1295], ["Mo", 0.6661, 0.6689, 0.0635], ["Te", 0.3349, 0.3368, 0.9958], ["Te", 0.3321, 0.3347, 0.1294], ["Mo", 0.833, 0.0022, 0.0633], ["Te", 0.4997, 0.67, 0.997], ["Te", 0.4992, 0.6681, 0.1302], ["Mo", 0.6664, 0.1706, 0.0647], ["Te", 0.3319, 0.8342, 0.9976], ["Te", 0.3327, 0.8353, 0.1306], ["Mo", 0.8332, 0.5021, 0.0637], ["Te", 0.4998, 0.168, 0.9967], ["Te", 0.4993, 0.1696, 0.1309], ["Mo", 0.9996, 0.8356, 0.0632], ["Te", 0.6666, 0.502, 0.9968], ["Te", 0.6659, 0.5016, 0.1301], ["Mo", 0.0, 0.3353, 0.0631], ["Te", 0.6648, 0.0045, 0.9986], ["Te", 0.6681, 0.0038, 0.1311], ["O", 0.7775, 0.7071, 0.6128], ["Ta", 0.6224, 0.4109, 0.3705], ["O", 0.4447, 0.176, 0.7371], ["Ti", 0.4996, 0.3688, 0.5414], ["Ti", 0.9035, 0.4629, 0.4164], ["O", 0.6987, 0.7604, 0.4581], ["Ti", 0.1501, 0.3136, 0.7265], ["O", 0.8849, 0.3485, 0.3581], ["O", 0.8465, 0.5499, 0.8339], ["O", 0.5624, 0.8898, 0.4722], ["O", 0.2138, 0.4341, 0.7796], ["O", 0.5155, 0.4297, 0.6855], ["O", 0.5311, 0.6399, 0.6514], ["O", 0.8238, 0.3387, 0.558], ["O", 0.2165, 0.307, 0.5758], ["O", 0.3747, 0.3462, 0.5014], ["O", 0.0367, 0.2797, 0.5263], ["O", 0.679, 0.6412, 0.7838], ["O", 0.6579, 0.8879, 0.8966], ["O", 0.1584, 0.8155, 0.7894], ["O", 0.1669, 0.5319, 0.4928], ["Ta", 0.1966, 0.2887, 0.5032], ["Ta", 0.2445, 0.5977, 0.7749], ["Ta", 0.8665, 0.5431, 0.6579], ["O", 0.2485, 0.647, 0.7107], ["Ta", 0.765, 0.55, 0.77], ["Ti", 0.0736, 0.2945, 0.5978], ["O", 0.4701, 0.2638, 0.4124], ["O", 0.6113, 0.1247, 0.5878], ["O", 0.2418, 0.8968, 0.704], ["Ti", 0.366, 0.6036, 0.6785], ["O", 0.9163, 0.4818, 0.485], ["O", 0.4457, 0.267, 0.5973], ["Ta", 0.3525, 0.1926, 0.3578], ["O", 0.512, 0.2264, 0.8588], ["O", 0.8587, 0.4753, 0.7319], ["O", 0.0293, 0.9379, 0.7143], ["O", 0.0584, 0.212, 0.6612], ["O", 0.7096, 0.3621, 0.4214], ["O", 0.5362, 0.9727, 0.7129], ["O", 0.9507, 0.0759, 0.4107], ["Ta", 0.8275, 0.4996, 0.5373], ["O", 0.7019, 0.1979, 0.4865], ["O", 0.4261, 0.0684, 0.6497], ["O", 0.801, 0.9858, 0.7139], ["O", 0.75, 0.4801, 0.3216], ["O", 0.6545, 0.5595, 0.4043], ["O", 0.3378, 0.7378, 0.8193], ["O", 0.4805, 0.3536, 0.3288], ["O", 0.8659, 0.8983, 0.5252], ["Ti", 0.8579, 0.3184, 0.725], ["Ti", 0.0762, 0.8216, 0.724], ["O", 0.9183, 0.8399, 0.4106], ["O", 0.3024, 0.9911, 0.5583], ["O", 0.0079, 0.6999, 0.6771], ["Ta", 0.4281, 0.8733, 0.4336], ["O", 0.2772, 0.2689, 0.7296], ["Ti", 0.1826, 0.8603, 0.5247], ["Ti", 0.5158, 0.5932, 0.7948], ["Ta", 0.9101, 0.8468, 0.5828], ["O", 0.4456, 0.8881, 0.3612], ["Ta", 0.5241, 0.8346, 0.8491], ["O", 0.1307, 0.7496, 0.8776], ["O", 0.0538, 0.8401, 0.5699], ["O", 0.0761, 0.5437, 0.4034], ["O", 0.7686, 0.1894, 0.7727], ["O", 0.7557, 0.5891, 0.6964], ["Ta", 0.4467, 0.3301, 0.7406], ["O", 0.5165, 0.0659, 0.4206], ["O", 0.8043, 0.0614, 0.4969], ["O", 0.4886, 0.1975, 0.5147], ["O", 0.4414, 0.4266, 0.7971], ["O", 0.8795, 0.173, 0.5928], ["Ti", 0.8593, 0.2258, 0.5046], ["O", 0.1092, 0.4584, 0.5973], ["O", 0.6569, 0.425, 0.5153], ["O", 0.9219, 0.2829, 0.4409], ["O", 0.711, 0.4662, 0.616], ["O", 0.011, 0.353, 0.726], ["O", 0.3033, 0.8697, 0.4711], ["O", 0.2841, 0.0195, 0.8735], ["O", 0.8441, 0.6554, 0.5037], ["O", 0.1192, 0.1205, 0.4881], ["O", 0.353, 0.6923, 0.4243], ["Ta", 0.293, 0.8866, 0.8434], ["O", 0.6204, 0.8041, 0.5595], ["O", 0.2333, 0.4702, 0.3577], ["O", 0.0405, 0.1538, 0.7507], ["O", 0.4295, 0.6337, 0.7491], ["O", 0.3774, 0.5946, 0.5323], ["O", 0.356, 0.6634, 0.6143], ["O", 0.1968, 0.0713, 0.3947], ["O", 0.6183, 0.9254, 0.7966], ["O", 0.9372, 0.5843, 0.591], ["O", 0.5832, 0.0443, 0.2748], ["O", 0.752, 0.1667, 0.6827], ["Ti", 0.6954, 0.0408, 0.74], ["O", 0.9381, 0.2329, 0.2235], ["O", 0.0047, 0.2294, 0.3297], ["Ta", 0.4514, 0.1212, 0.5834], ["Ta", 0.2131, 0.5302, 0.4218], ["Ti", 0.7802, 0.3484, 0.3083], ["O", 0.9423, 0.7154, 0.7709], ["O", 0.628, 0.2432, 0.3392], ["Ta", 0.5489, 0.0582, 0.3417], ["Ta", 0.9682, 0.0463, 0.6955], ["O", 0.2054, 0.3735, 0.4445], ["Ti", 0.6314, 0.5566, 0.642], ["O", 0.5399, 0.5227, 0.5765], ["O", 0.9489, 0.9768, 0.6271], ["Ta", 0.8916, 0.1797, 0.3831], ["O", 0.2412, 0.235, 0.324], ["Ta", 0.2246, 0.5932, 0.5562], ["O", 0.3951, 0.9788, 0.7903], ["Ti", 0.4941, 0.6511, 0.5811], ["O", 0.888, 0.601, 0.4085], ["O", 0.4371, 0.9067, 0.8828], ["O", 0.8677, 0.3839, 0.6533], ["O", 0.1771, 0.3812, 0.2522], ["O", 0.102, 0.9003, 0.4747], ["Ta", 0.704, 0.8817, 0.5005], ["Ti", 0.1733, 0.3359, 0.316], ["O", 0.7726, 0.2846, 0.251], ["Ta", 0.8051, 0.6832, 0.4387], ["Ta", 0.408, 0.0138, 0.7176], ["Ta", 0.7731, 0.2252, 0.6146], ["Ta", 0.0227, 0.6653, 0.8236], ["O", 0.1954, 0.7265, 0.5522], ["Ta", 0.0569, 0.9976, 0.4349], ["O", 0.6234, 0.3932, 0.7731], ["O", 0.3944, 0.0796, 0.3314], ["Ti", 0.5833, 0.216, 0.4579], ["O", 0.7216, 0.0845, 0.3646], ["O", 0.2638, 0.4445, 0.6773], ["O", 0.5007, 0.6692, 0.8506], ["O", 0.0817, 0.5619, 0.8009], ["H", 0.0937, 0.3396, 0.2359], ["H", 0.8732, 0.2563, 0.2344], ["H", 0.93, 0.171, 0.2474], ["H", 0.6452, 0.1214, 0.2573], ["H", 0.3546, 0.1063, 0.8696], ["H", 0.7234, 0.9744, 0.8991], ["H", 0.5419, 0.1805, 0.8396], ["H", 0.5467, 0.3057, 0.8412]]}, "structure_after_r2scan": {"lattice_angstrom": [[12.271, 0.0, 0.0], [-6.135, 10.627, 0.0], [0.0, 0.0, 26.941]], "sites_fractional": [["Mo", 0.1654, 0.6619, 0.0619], ["Te", 0.8326, 0.3293, 0.9944], ["Te", 0.8353, 0.331, 0.1284], ["Mo", 0.3335, 0.995, 0.0619], ["Te", 0.9988, 0.6617, 0.9949], ["Te", 0.9987, 0.6622, 0.1284], ["Mo", 0.1692, 0.1628, 0.0597], ["Te", 0.8331, 0.8287, 0.9943], ["Te", 0.8329, 0.8287, 0.1285], ["Mo", 0.3329, 0.4954, 0.061], ["Te", 1.0, 0.1616, 0.9939], ["Te", 0.0044, 0.1619, 0.1264], ["Mo", 0.4977, 0.828, 0.0625], ["Te", 0.1658, 0.496, 0.9946], ["Te", 0.1658, 0.4943, 0.128], ["Mo", 0.4991, 0.329, 0.0611], ["Te", 0.167, 0.9935, 0.9942], ["Te", 0.1665, 0.9965, 0.1276], ["Mo", 0.6664, 0.6632, 0.0613], ["Te", 0.3349, 0.3306, 0.9934], ["Te", 0.3326, 0.3286, 0.1277], ["Mo", 0.835, 0.9951, 0.0616], ["Te", 0.4994, 0.6639, 0.9948], ["Te", 0.4988, 0.661, 0.1284], ["Mo", 0.6671, 0.166, 0.0624], ["Te", 0.3316, 0.8276, 0.9956], ["Te", 0.3316, 0.8283, 0.1292], ["Mo", 0.8329, 0.4955, 0.0614], ["Te", 0.4995, 0.1619, 0.9949], ["Te", 0.4993, 0.1636, 0.1288], ["Mo", 0.9989, 0.8287, 0.0614], ["Te", 0.6664, 0.4961, 0.9946], ["Te", 0.6658, 0.4955, 0.128], ["Mo", 0.9992, 0.328, 0.061], ["Te", 0.666, 0.9978, 0.998], ["Te", 0.6679, 0.9971, 0.1285], ["O", 0.7813, 0.7073, 0.6113], ["Ta", 0.6229, 0.4117, 0.3736], ["O", 0.4397, 0.1743, 0.7454], ["Ti", 0.49, 0.3736, 0.5383], ["Ti", 0.9023, 0.4613, 0.4218], ["O", 0.6954, 0.7556, 0.4606], ["Ti", 0.1528, 0.3154, 0.7268], ["O", 0.8852, 0.3524, 0.3623], ["O", 0.8506, 0.5564, 0.834], ["O", 0.5632, 0.8875, 0.4733], ["O", 0.2134, 0.4319, 0.7806], ["O", 0.5197, 0.4295, 0.6856], ["O", 0.5364, 0.6449, 0.6525], ["O", 0.8176, 0.3424, 0.5596], ["O", 0.2275, 0.3485, 0.5711], ["O", 0.3721, 0.3684, 0.4968], ["O", 0.0272, 0.2711, 0.5275], ["O", 0.6806, 0.6419, 0.7837], ["O", 0.679, 0.9106, 0.8859], ["O", 0.1601, 0.825, 0.7908], ["O", 0.1932, 0.4909, 0.4937], ["Ta", 0.1944, 0.3153, 0.4967], ["Ta", 0.2473, 0.5978, 0.7748], ["Ta", 0.8699, 0.5481, 0.659], ["O", 0.2577, 0.6519, 0.7107], ["Ta", 0.7687, 0.553, 0.771], ["Ti", 0.0764, 0.303, 0.5958], ["O", 0.4688, 0.2632, 0.415], ["O", 0.5985, 0.1351, 0.593], ["O", 0.2464, 0.8925, 0.7034], ["Ti", 0.3683, 0.6015, 0.6789], ["O", 0.917, 0.4875, 0.4894], ["O", 0.4268, 0.275, 0.594], ["Ta", 0.3497, 0.1953, 0.3601], ["O", 0.5064, 0.2363, 0.8604], ["O", 0.8622, 0.4789, 0.7322], ["O", 0.0367, 0.9435, 0.7124], ["O", 0.0594, 0.2127, 0.6573], ["O", 0.7084, 0.3605, 0.4259], ["O", 0.5417, 0.9884, 0.707], ["O", 0.9455, 0.077, 0.4145], ["Ta", 0.8222, 0.5023, 0.5408], ["O", 0.6897, 0.1903, 0.4929], ["O", 0.4127, 0.0926, 0.654], ["O", 0.8039, 0.9868, 0.71], ["O", 0.749, 0.4808, 0.3246], ["O", 0.6578, 0.561, 0.4073], ["O", 0.3411, 0.7337, 0.8191], ["O", 0.4796, 0.3584, 0.3334], ["O", 0.8773, 0.9043, 0.5212], ["Ti", 0.8616, 0.3214, 0.7252], ["Ti", 0.0815, 0.8259, 0.7243], ["O", 0.9237, 0.8448, 0.4156], ["O", 0.3073, 0.9808, 0.5611], ["O", 0.0131, 0.702, 0.678], ["Ta", 0.4294, 0.8715, 0.4345], ["O", 0.2806, 0.2732, 0.7288], ["Ti", 0.1858, 0.8591, 0.5237], ["Ti", 0.5176, 0.5916, 0.7963], ["Ta", 0.9134, 0.8445, 0.5795], ["O", 0.4471, 0.8895, 0.363], ["Ta", 0.5351, 0.8399, 0.8465], ["O", 0.1401, 0.7513, 0.8766], ["O", 0.058, 0.8366, 0.5704], ["O", 0.0788, 0.5385, 0.4109], ["O", 0.7714, 0.1885, 0.7714], ["O", 0.7583, 0.593, 0.6962], ["Ta", 0.4494, 0.3312, 0.7419], ["O", 0.5162, 0.066, 0.4229], ["O", 0.8014, 0.06, 0.4962], ["O", 0.4787, 0.2027, 0.5157], ["O", 0.4453, 0.4231, 0.7996], ["O", 0.8626, 0.1701, 0.5892], ["Ti", 0.8486, 0.2203, 0.5093], ["O", 0.1015, 0.463, 0.5953], ["O", 0.6525, 0.4305, 0.5164], ["O", 0.9108, 0.2835, 0.4454], ["O", 0.7125, 0.4681, 0.6153], ["O", 0.0156, 0.3583, 0.7242], ["O", 0.3032, 0.8717, 0.4701], ["O", 0.2974, 0.0249, 0.8725], ["O", 0.8471, 0.6626, 0.5071], ["O", 0.1252, 0.1408, 0.4894], ["O", 0.3519, 0.6896, 0.4256], ["Ta", 0.3, 0.8887, 0.845], ["O", 0.639, 0.8176, 0.564], ["O", 0.2386, 0.4882, 0.3495], ["O", 0.0401, 0.155, 0.7476], ["O", 0.4301, 0.6252, 0.7491], ["O", 0.4039, 0.6365, 0.5297], ["O", 0.3517, 0.653, 0.6136], ["O", 0.1943, 0.0801, 0.3983], ["O", 0.614, 0.9167, 0.7882], ["O", 0.9386, 0.5885, 0.5924], ["O", 0.578, 0.0488, 0.2767], ["O", 0.7617, 0.1714, 0.6826], ["Ti", 0.6978, 0.0415, 0.7378], ["O", 0.9184, 0.2027, 0.2274], ["O", 0.0049, 0.2348, 0.335], ["Ta", 0.4401, 0.1292, 0.5866], ["Ta", 0.2186, 0.5247, 0.4157], ["Ti", 0.7817, 0.3503, 0.3113], ["O", 0.9454, 0.7171, 0.7695], ["O", 0.6282, 0.2464, 0.343], ["Ta", 0.5464, 0.0609, 0.3433], ["Ta", 0.9709, 0.0479, 0.6917], ["O", 0.192, 0.3527, 0.4282], ["Ti", 0.6332, 0.5587, 0.6426], ["O", 0.5414, 0.5299, 0.5759], ["O", 0.9535, 0.9748, 0.6238], ["Ta", 0.8882, 0.183, 0.3869], ["O", 0.2417, 0.2367, 0.3235], ["Ta", 0.233, 0.5885, 0.5548], ["O", 0.3984, 0.9716, 0.7886], ["Ti", 0.5047, 0.6615, 0.5812], ["O", 0.8903, 0.6011, 0.4123], ["O", 0.4473, 0.9091, 0.8803], ["O", 0.8659, 0.3863, 0.654], ["O", 0.1528, 0.3546, 0.252], ["O", 0.1124, 0.916, 0.479], ["Ta", 0.7062, 0.8818, 0.5015], ["Ti", 0.1695, 0.3344, 0.3157], ["O", 0.7712, 0.2824, 0.2553], ["Ta", 0.8086, 0.687, 0.4413], ["Ta", 0.4083, 0.0173, 0.7189], ["Ta", 0.7661, 0.2289, 0.6158], ["Ta", 0.0278, 0.6709, 0.8235], ["O", 0.1892, 0.7065, 0.5414], ["Ta", 0.0577, 0.0096, 0.44], ["O", 0.6293, 0.3949, 0.7713], ["O", 0.3926, 0.0824, 0.3344], ["Ti", 0.5776, 0.2145, 0.4604], ["O", 0.7205, 0.0889, 0.3659], ["O", 0.2633, 0.4436, 0.6766], ["O", 0.5082, 0.6722, 0.8505], ["O", 0.0846, 0.568, 0.7979], ["H", 0.0652, 0.301, 0.2382], ["H", 0.8602, 0.2329, 0.2387], ["H", 0.894, 0.1255, 0.2449], ["H", 0.6393, 0.1224, 0.2571], ["H", 0.3695, 0.113, 0.8703], ["H", 0.694, 0.947, 0.9194], ["H", 0.5503, 0.2199, 0.8343], ["H", 0.5184, 0.3185, 0.8528]]}, "definitions": "The barrier for holes is the channel's valence edge less the insulator's, and that for electrons is the insulator's conduction edge less the channel's. By our own rule, the glass's valence edge passes over one filled level for every 20 anions, which in oxides usually puts it 0.2 to 0.7 eV under the highest, and with nitrogen can put it further. Its conduction edge passes over up to as many empty levels that are spread over fewer than ten atoms.", "run_times": ["r²SCAN and HSE06 on the channel in our DFT code, 2 runs (3 to 12 atoms): 17 to 235 s each on 16 vCPUs (AMD EPYC, Intel Xeon).", "melt, quench and vibrations of the glass with PET-MAD, 6 runs (99 atoms): 1,526 to 2,087 s each on 4 vCPUs (AMD EPYC).", "r²SCAN relaxation of the glass in our DFT code, 6 runs (99 atoms): 142 to 1,364 s each on 16 vCPUs (AMD EPYC, Intel Xeon).", "levels of the glass in our DFT code, once with HSE06 and twice with dielectric-dependent PBE0, 6 runs (99 atoms): 264 to 452 s each on 16 vCPUs (AMD EPYC, Intel Xeon).", "melt and quench of the film with PET-MAD, 16 runs (144 atoms): 1,067 to 2,737 s each on 4 vCPUs (AMD EPYC, Intel Xeon).", "relaxation of the sheet on the film with PET-MAD and D3, 16 runs (180 atoms): 475 to 878 s each on 4 vCPUs (AMD EPYC).", "r²SCAN+rVV10 relaxation of the stack in our DFT code, 16 runs (180 atoms): 129 to 225 s each on 16 vCPUs (AMD EPYC, Intel Xeon)."]}